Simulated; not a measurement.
{"formula": "MgV3O8", "space_group": "P2_1/c", "property": "refractive index and optical absorption", "method": {"name": "r²SCAN+U by independent particles, moved to HSE06's gap, without excitons, local fields, phonons or spin–orbit coupling", "program": "dft", "known_error": "We have no test on magnets, and in our tests on 54 other crystals with direct gaps over 1.2 eV, it missed the refractive index measured below the gap by 3% on average."}, "notes": ["In a magnet one shift for all transitions is crude, and those within an ion's own shell, which colour many such crystals, are missing.", "The onsets share the error of HSE06's gap. In our tests on seven magnetic oxides of Ti or V, HSE06's gap was 0.9 to 2.2 eV wider than the measured one.", "The remaining notes are on the crystal's structure and ground state.", "r²SCAN+U can choose the wrong magnetic order, or give one to a crystal that really has none.", "A U can give moments to a compound with one d electron that really has none, as it does the metal SrVO₃, and VO₂, whose ions really pair."], "caution": "The crystal's structure or ground state is in some doubt; see the notes after the results.", "values": {"refractive_index_at_long_wavelengths": 2.1, "electronic_permittivity": 4.41, "refractive_index_at_589_nm": 2.18, "refractive_index_at_589_nm_by_polarisation": {"at 60° from c": 2.16, "at 30° from a": 2.18, "along b": 2.21}, "birefringence_at_long_wavelengths": 0.039, "birefringence_at_589_nm": 0.043, "abbe_number": 16, "onset_of_direct_absorption_at_1_per_μm_eV": 3.01, "onset_above_band_gap_eV": 0.07, "onset_of_direct_absorption_at_10_per_μm_eV": 4.64, "direct_absorption_at_589_nm_per_μm": 0, "efficiency_of_an_ideal_solar_cell_0.5_μm_thick_by_direct_absorption_percent": 4.4}, "structure": {"cell": {"a": 7.733, "b": 8.546, "c": 10.354, "beta": 119.47}, "sites": [["Mg", "4e", 0.2021, 0.1853, 0.3842], ["V", "4e", 0.2107, 0.5015, 0.1843], ["V", "4e", 0.2382, 0.6792, 0.8997], ["V", "4e", 0.2754, 0.5074, 0.6221], ["O", "4e", 0.1075, 0.1557, 0.7152], ["O", "4e", 0.1306, 0.6682, 0.2311], ["O", "4e", 0.1886, 0.5041, 0.007], ["O", "4e", 0.1887, 0.6666, 0.5154], ["O", "4e", 0.2034, 0.1526, 0.0235], ["O", "4e", 0.2151, 0.5032, 0.7642], ["O", "4e", 0.461, 0.0148, 0.8039], ["O", "4e", 0.4787, 0.6937, 0.9888]], "relaxed_in": "r²SCAN+U (U = 1 eV on V)", "starting_structure": "a calculated one from the Materials Project"}, "ground_state": {"method": "r²SCAN+U", "program": "dft", "energy_above_hull_meV_per_atom": 3, "magnetic_order": "ferromagnetic", "kind_of_order_is_decided_in_this_method": false}, "notes_on_the_results": {"notes": ["Every transition is moved up by 1.33 eV, which makes the least direct gap 2.94 eV, as in HSE06. That is also its band gap.", "The transition across r²SCAN+U's least direct gap, at Γ, is weak: its Kane energy 2|p|²/m is 0.03 eV, as a mean over polarisations. The first transition at that point whose mean Kane energy is 1 eV or more lies 1.83 eV higher.", "Some polarisation reaches 1 per μm at 2.98 eV, and at 3.14 eV all of them do, a spread of 0.15 eV. The first polarisation lies at 11° from c and the last perpendicular to the bc plane, 81° apart.", "Up to 10 eV, the mean ε₂, smoothed, has peaks of 0.85 at 3.3 eV and 6.6 at 6.1 eV.", "Sunlight (AM1.5G) offers 2.2 mA/cm² above the band gap of 2.94 eV, of which a film 500 nm thick on a mirror, with no reflection at its front, absorbs 1.8. With only the radiative loss of a perfect absorber with that gap, a film's efficiency would be 4.4%.", "The remaining notes are on the crystal's structure and ground state.", "The magnetic order is undecided, since the lowest states are too close to rank with confidence."]}, "run_times": {"this_property": ["HSE06 single point with band energies (48 atoms, 18 k-points, bands at 6 k-points, spin-polarised): 2.2 min on 32 vCPUs (AMD EPYC).", "r²SCAN+U single point with independent-particle optics, 2 runs (48 atoms, 60 k-points, spin-polarised): 2.6 min (1 k-point for the optics, 126 empty bands) and 37 min (193 empty bands) on 16 vCPUs (AMD EPYC).", "Together these used 12 vCPU-hours."]}}